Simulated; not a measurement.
{"material": "amorphous Al₀.₅La₀.₅O₁.₂₉N₀.₁₄ on 4H-SiC", "family": "amorphous insulators on GaN and silicon carbide", "design": {"channel": "4H-SiC", "host": "Al", "guest": "La", "share": 0.5, "nitrogen": 0.1}, "what": "one periodic stack of amorphous Al₀.₅La₀.₅O₁.₂₉N₀.₁₄ and 4H-SiC(0001), with two interfaces", "formula": "Al20La20C120H24N6O63Si120", "method": "Quenched from the melt with the learned potential PET-MAD, and partly relaxed in r²SCAN with the channel's inner planes held. The barriers use this stack's line-up, HSE06 edges for the channel, and dielectric-dependent PBE0 edges for the vibrating glass. The channel is two mirrored halves, whose backs are capped with hydrogen and face each other across a gap.", "check_against_measurements": {"summary": "Barriers for holes were compared with 18 photoemission values from three groups, mostly of simple oxides on GaN. A change of insulator within one group's values was 0.63 eV off, against 1.03 eV for predicting no change, but among the metal oxides alone it was hardly better than predicting no change. Barriers for electrons failed the same check (1.6 eV off, no better than no change), and oxynitrides, the interface's own dipole and the other properties are unchecked.", "properties": {"barrier for holes": {"bar": "missed, with an error in a change of 0.63 eV, where 0.5 was allowed and predicting no change gives 1.03", "least_change_taken_as_resolved": "0.65 eV"}}, "failed": {"barrier for electrons": "an error in a change of 1.63 eV, against a bar of 0.50 and 1.60 for predicting no change"}}, "known_limit": "Against 12 measured cases on GaN and SiC, ten of this method's conduction edges were within about 0.8 eV, as often high as low. MgO's was about 3 eV too low, and that of an oxide of Al and Ti 1.5 eV too high. So a change in the barrier for electrons between insulators was no better than predicting none.", "caveats": ["By our own rule, a cell is partly crystallised if its cations' strongest Bragg peak is over half a perfect crystal's. Glassy ones have 0.15 to 0.4 of it, and some lie between.", "The hybrid's gaps of these glasses can miss those of real films by about 2 eV either way. Silica's is 9.9 eV against a measured 8.9 (Afanas'ev and Stesmans, 2000), and MgO's barriers on GaN are 2.3 eV for holes and 0.1 for electrons, against a measured 1.2 and 2.8 (Supardan and colleagues, 2019)."], "against_photoemission": "This very pair wasn't compared. In the check's Al₂O₃ on 4H-SiC, the insulator's conduction edge over the channel's valence edge is 0.82 eV below one group's measured value, and the barrier for holes is 0.71 eV above one group's measured value. In the check's Al₂Hf₂O₇ on 4H-SiC, the insulator's conduction edge over the channel's valence edge is 0.24 eV below one group's measured value, and the barrier for holes is 1.01 eV above one group's measured value. Nitrogen moves the valence edge, and this design may miss by another amount.", "quench_ps": 13.8, "partly_crystallised": false, "strongest_bragg_peak_of_the_cations": 0.183, "barriers_ev": {"electrons": 0.406, "holes": 1.613}, "r2scan_gap_at_one_k_point_ev": 2.987, "largest_force_left_ev_angstrom": 0.355, "structure_from_learned_potential": {"lattice_angstrom": [[9.228, 5.328, 0.0], [-9.228, 5.328, 0.0], [0.0, 0.0, 45.454]], "sites_fractional": [["Si", 0.9998, 0.5013, 0.6031], ["Si", 0.1667, 0.8337, 0.6027], ["Si", 0.9965, 0.0002, 0.6029], ["Si", 0.16, 0.3292, 0.6034], ["Si", 0.3316, 0.6672, 0.602], ["Si", 0.3316, 0.1662, 0.6044], ["Si", 0.501, 0.4983, 0.6057], ["Si", 0.6629, 0.83, 0.6019], ["Si", 0.4988, 0.9992, 0.6029], ["Si", 0.6652, 0.3311, 0.6029], ["Si", 0.83, 0.6621, 0.6038], ["Si", 0.8318, 0.1705, 0.5992], ["C", 0.1657, 0.6676, 0.5885], ["C", 0.3325, 0.0005, 0.5892], ["C", 0.1641, 0.1654, 0.5897], ["C", 0.3312, 0.4971, 0.5911], ["C", 0.4989, 0.8325, 0.5885], ["C", 0.4983, 0.3326, 0.5898], ["C", 0.6651, 0.6647, 0.5896], ["C", 0.8306, 0.9998, 0.5884], ["C", 0.6633, 0.1654, 0.5886], ["C", 0.8323, 0.4992, 0.5889], ["C", 0.9975, 0.8326, 0.5907], ["C", 0.9998, 0.3344, 0.5879], ["Si", 0.1664, 0.667, 0.5474], ["Si", 0.3333, 0.0003, 0.5477], ["Si", 0.1663, 0.1665, 0.5478], ["Si", 0.3331, 0.4991, 0.5482], ["Si", 0.4996, 0.8331, 0.5472], ["Si", 0.4995, 0.3334, 0.5482], ["Si", 0.6661, 0.6655, 0.5478], ["Si", 0.8331, 0.9998, 0.547], ["Si", 0.6655, 0.1665, 0.5471], ["Si", 0.833, 0.5001, 0.5477], ["Si", 0.9994, 0.8329, 0.548], ["Si", 0.0004, 0.334, 0.5469], ["C", 0.1667, 0.5, 0.5338], ["C", 0.3333, 0.8333, 0.5338], ["C", 0.1667, 1.0, 0.5338], ["C", 0.3333, 0.3333, 0.5338], ["C", 0.5, 0.6667, 0.5338], ["C", 0.5, 0.1667, 0.5338], ["C", 0.6667, 0.5, 0.5338], ["C", 0.8333, 0.8333, 0.5338], ["C", 0.6667, 1.0, 0.5338], ["C", 0.8333, 0.3333, 0.5338], ["C", 0.0, 0.6667, 0.5338], ["C", 0.0, 0.1667, 0.5338], ["Si", 0.1667, 0.5, 0.4921], ["Si", 0.3333, 0.8333, 0.4921], ["Si", 0.1667, 1.0, 0.4921], ["Si", 0.3333, 0.3333, 0.4921], ["Si", 0.5, 0.6667, 0.4921], ["Si", 0.5, 0.1667, 0.4921], ["Si", 0.6667, 0.5, 0.4921], ["Si", 0.8333, 0.8333, 0.4921], ["Si", 0.6667, 1.0, 0.4921], ["Si", 0.8333, 0.3333, 0.4921], ["Si", 0.0, 0.6667, 0.4921], ["Si", 0.0, 0.1667, 0.4921], ["C", 0.1667, 0.6667, 0.4782], ["C", 0.3333, 0.0, 0.4782], ["C", 0.1667, 0.1667, 0.4782], ["C", 0.3333, 0.5, 0.4782], ["C", 0.5, 0.8333, 0.4782], ["C", 0.5, 0.3333, 0.4782], ["C", 0.6667, 0.6667, 0.4782], ["C", 0.8333, 0.0, 0.4782], ["C", 0.6667, 0.1667, 0.4782], ["C", 0.8333, 0.5, 0.4782], ["C", 0.0, 0.8333, 0.4782], ["C", 0.0, 0.3333, 0.4782], ["Si", 0.1667, 0.6667, 0.4367], ["Si", 0.3333, 0.0, 0.4367], ["Si", 0.1667, 0.1667, 0.4367], ["Si", 0.3333, 0.5, 0.4367], ["Si", 0.5, 0.8333, 0.4367], ["Si", 0.5, 0.3333, 0.4367], ["Si", 0.6667, 0.6667, 0.4367], ["Si", 0.8333, 0.0, 0.4367], ["Si", 0.6667, 0.1667, 0.4367], ["Si", 0.8333, 0.5, 0.4367], ["Si", 0.0, 0.8333, 0.4367], ["Si", 0.0, 0.3333, 0.4367], ["C", 1.0, 0.5, 0.423], ["C", 0.1667, 0.8333, 0.423], ["C", 0.0, 0.0, 0.423], ["C", 0.1667, 0.3333, 0.423], ["C", 0.3333, 0.6667, 0.423], ["C", 0.3333, 0.1667, 0.423], ["C", 0.5, 0.5, 0.423], ["C", 0.6667, 0.8333, 0.423], ["C", 0.5, 1.0, 0.423], ["C", 0.6667, 0.3333, 0.423], ["C", 0.8333, 0.6667, 0.423], ["C", 0.8333, 0.1667, 0.423], ["Si", 1.0, 0.5, 0.3813], ["Si", 0.1667, 0.8333, 0.3813], ["Si", 0.0, 0.0, 0.3813], ["Si", 0.1667, 0.3333, 0.3813], ["Si", 0.3333, 0.6667, 0.3813], ["Si", 0.3333, 0.1667, 0.3813], ["Si", 0.5, 0.5, 0.3813], ["Si", 0.6667, 0.8333, 0.3813], ["Si", 0.5, 1.0, 0.3813], ["Si", 0.6667, 0.3333, 0.3813], ["Si", 0.8333, 0.6667, 0.3813], ["Si", 0.8333, 0.1667, 0.3813], ["C", 0.1667, 0.6667, 0.3675], ["C", 0.3333, 0.0, 0.3675], ["C", 0.1667, 0.1667, 0.3675], ["C", 0.3333, 0.5, 0.3675], ["C", 0.5, 0.8333, 0.3675], ["C", 0.5, 0.3333, 0.3675], ["C", 0.6667, 0.6667, 0.3675], ["C", 0.8333, 0.0, 0.3675], ["C", 0.6667, 0.1667, 0.3675], ["C", 0.8333, 0.5, 0.3675], ["C", 0.0, 0.8333, 0.3675], ["C", 0.0, 0.3333, 0.3675], ["H", 0.1667, 0.6667, 0.3439], ["H", 0.3333, 0.0, 0.3439], ["H", 0.1667, 0.1667, 0.3439], ["H", 0.3333, 0.5, 0.3439], ["H", 0.5, 0.8333, 0.3439], ["H", 0.5, 0.3333, 0.3439], ["H", 0.6667, 0.6667, 0.3439], ["H", 0.8333, 0.0, 0.3439], ["H", 0.6667, 0.1667, 0.3439], ["H", 0.8333, 0.5, 0.3439], ["H", 0.0, 0.8333, 0.3439], ["H", 0.0, 0.3333, 0.3439], ["Si", 0.0056, 0.5101, 0.9995], ["Si", 0.1729, 0.8385, 0.0003], ["Si", 0.0029, 0.0032, 0.9999], ["Si", 0.1696, 0.3344, 0.9977], ["Si", 0.3352, 0.669, 0.0008], ["Si", 0.3403, 0.168, 0.9994], ["Si", 0.5038, 0.503, 0.0001], ["Si", 0.6728, 0.8394, 0.9991], ["Si", 0.4997, 0.9948, 0.0019], ["Si", 0.6689, 0.3357, 0.0018], ["Si", 0.836, 0.6709, 0.0003], ["Si", 0.833, 0.1753, 0.9994], ["C", 0.1699, 0.6713, 0.0145], ["C", 0.3363, 0.0026, 0.0146], ["C", 0.1712, 0.1689, 0.0124], ["C", 0.3352, 0.4998, 0.0129], ["C", 0.5047, 0.8319, 0.0146], ["C", 0.5023, 0.3364, 0.014], ["C", 0.6695, 0.6707, 0.0134], ["C", 0.8371, 0.0064, 0.0134], ["C", 0.6656, 0.1682, 0.0144], ["C", 0.8366, 0.5038, 0.0138], ["C", 0.0026, 0.8365, 0.0132], ["C", 0.0048, 0.3402, 0.0123], ["Si", 0.167, 0.6672, 0.0556], ["Si", 0.3336, 0.0005, 0.0557], ["Si", 0.1673, 0.1671, 0.0548], ["Si", 0.3333, 0.4994, 0.055], ["Si", 0.5012, 0.8329, 0.0557], ["Si", 0.5, 0.3336, 0.0556], ["Si", 0.6669, 0.6676, 0.0553], ["Si", 0.8338, 0.0011, 0.0551], ["Si", 0.6666, 0.1669, 0.0557], ["Si", 0.8342, 0.5007, 0.0556], ["Si", 0.0003, 0.8339, 0.0552], ["Si", 0.0013, 0.3347, 0.0547], ["C", 0.1667, 0.5, 0.0691], ["C", 0.3333, 0.8333, 0.0691], ["C", 0.1667, 1.0, 0.0691], ["C", 0.3333, 0.3333, 0.0691], ["C", 0.5, 0.6667, 0.0691], ["C", 0.5, 0.1667, 0.0691], ["C", 0.6667, 0.5, 0.0691], ["C", 0.8333, 0.8333, 0.0691], ["C", 0.6667, 1.0, 0.0691], ["C", 0.8333, 0.3333, 0.0691], ["C", 0.0, 0.6667, 0.0691], ["C", 0.0, 0.1667, 0.0691], ["Si", 0.1667, 0.5, 0.1108], ["Si", 0.3333, 0.8333, 0.1108], ["Si", 0.1667, 1.0, 0.1108], ["Si", 0.3333, 0.3333, 0.1108], ["Si", 0.5, 0.6667, 0.1108], ["Si", 0.5, 0.1667, 0.1108], ["Si", 0.6667, 0.5, 0.1108], ["Si", 0.8333, 0.8333, 0.1108], ["Si", 0.6667, 1.0, 0.1108], ["Si", 0.8333, 0.3333, 0.1108], ["Si", 0.0, 0.6667, 0.1108], ["Si", 0.0, 0.1667, 0.1108], ["C", 0.1667, 0.6667, 0.1247], ["C", 0.3333, 0.0, 0.1247], ["C", 0.1667, 0.1667, 0.1247], ["C", 0.3333, 0.5, 0.1247], ["C", 0.5, 0.8333, 0.1247], ["C", 0.5, 0.3333, 0.1247], ["C", 0.6667, 0.6667, 0.1247], ["C", 0.8333, 0.0, 0.1247], ["C", 0.6667, 0.1667, 0.1247], ["C", 0.8333, 0.5, 0.1247], ["C", 0.0, 0.8333, 0.1247], ["C", 0.0, 0.3333, 0.1247], ["Si", 0.1667, 0.6667, 0.1662], ["Si", 0.3333, 0.0, 0.1662], ["Si", 0.1667, 0.1667, 0.1662], ["Si", 0.3333, 0.5, 0.1662], ["Si", 0.5, 0.8333, 0.1662], ["Si", 0.5, 0.3333, 0.1662], ["Si", 0.6667, 0.6667, 0.1662], ["Si", 0.8333, 0.0, 0.1662], ["Si", 0.6667, 0.1667, 0.1662], ["Si", 0.8333, 0.5, 0.1662], ["Si", 0.0, 0.8333, 0.1662], ["Si", 0.0, 0.3333, 0.1662], ["C", 1.0, 0.5, 0.1799], ["C", 0.1667, 0.8333, 0.1799], ["C", 0.0, 0.0, 0.1799], ["C", 0.1667, 0.3333, 0.1799], ["C", 0.3333, 0.6667, 0.1799], ["C", 0.3333, 0.1667, 0.1799], ["C", 0.5, 0.5, 0.1799], ["C", 0.6667, 0.8333, 0.1799], ["C", 0.5, 1.0, 0.1799], ["C", 0.6667, 0.3333, 0.1799], ["C", 0.8333, 0.6667, 0.1799], ["C", 0.8333, 0.1667, 0.1799], ["Si", 1.0, 0.5, 0.2216], ["Si", 0.1667, 0.8333, 0.2216], ["Si", 0.0, 0.0, 0.2216], ["Si", 0.1667, 0.3333, 0.2216], ["Si", 0.3333, 0.6667, 0.2216], ["Si", 0.3333, 0.1667, 0.2216], ["Si", 0.5, 0.5, 0.2216], ["Si", 0.6667, 0.8333, 0.2216], ["Si", 0.5, 1.0, 0.2216], ["Si", 0.6667, 0.3333, 0.2216], ["Si", 0.8333, 0.6667, 0.2216], ["Si", 0.8333, 0.1667, 0.2216], ["C", 0.1667, 0.6667, 0.2355], ["C", 0.3333, 0.0, 0.2355], ["C", 0.1667, 0.1667, 0.2355], ["C", 0.3333, 0.5, 0.2355], ["C", 0.5, 0.8333, 0.2355], ["C", 0.5, 0.3333, 0.2355], ["C", 0.6667, 0.6667, 0.2355], ["C", 0.8333, 0.0, 0.2355], ["C", 0.6667, 0.1667, 0.2355], ["C", 0.8333, 0.5, 0.2355], ["C", 0.0, 0.8333, 0.2355], ["C", 0.0, 0.3333, 0.2355], ["H", 0.1667, 0.6667, 0.259], ["H", 0.3333, 0.0, 0.259], ["H", 0.1667, 0.1667, 0.259], ["H", 0.3333, 0.5, 0.259], ["H", 0.5, 0.8333, 0.259], ["H", 0.5, 0.3333, 0.259], ["H", 0.6667, 0.6667, 0.259], ["H", 0.8333, 0.0, 0.259], ["H", 0.6667, 0.1667, 0.259], ["H", 0.8333, 0.5, 0.259], ["H", 0.0, 0.8333, 0.259], ["H", 0.0, 0.3333, 0.259], ["La", 0.0031, 0.6395, 0.6771], ["Al", 0.6493, 0.7416, 0.7715], ["O", 0.8232, 0.6598, 0.9638], ["O", 0.6679, 0.3461, 0.9652], ["O", 0.7506, 0.789, 0.738], ["O", 0.6773, 0.8458, 0.6381], ["Al", 0.3796, 0.0573, 0.7942], ["O", 0.6833, 0.2207, 0.7172], ["O", 0.3659, 0.6776, 0.8644], ["O", 0.2295, 0.0808, 0.7913], ["Al", 0.6936, 0.383, 0.8875], ["O", 0.1778, 0.8325, 0.6392], ["N", 0.5158, 0.5027, 0.6436], ["Al", 0.8069, 0.1579, 0.7096], ["O", 0.707, 0.5252, 0.9115], ["La", 0.0052, 0.359, 0.9287], ["O", 0.0086, 0.8477, 0.6945], ["O", 0.6677, 0.9214, 0.8445], ["O", 0.7177, 0.5171, 0.6928], ["Al", 0.5096, 0.105, 0.7335], ["La", 0.3361, 0.5005, 0.6716], ["O", 0.305, 0.8831, 0.7798], ["La", 0.8126, 0.1604, 0.8685], ["La", 0.7672, 0.7516, 0.8328], ["Al", 0.3382, 0.839, 0.6531], ["N", 0.0037, 0.4944, 0.64], ["O", 0.4995, 0.7013, 0.6986], ["Al", 0.3377, 0.742, 0.7753], ["O", 0.1891, 0.622, 0.9148], ["O", 0.4605, 0.0942, 0.8293], ["O", 0.3388, 0.0753, 0.7193], ["O", 0.3035, 0.3064, 0.8412], ["O", 0.9749, 0.0039, 0.6395], ["La", 0.1695, 0.0884, 0.6787], ["N", 0.8187, 0.9076, 0.7897], ["O", 0.5152, 0.9439, 0.7348], ["O", 0.5649, 0.5576, 0.7839], ["O", 0.3279, 0.6665, 0.9656], ["Al", 0.4237, 0.0808, 0.8676], ["O", 0.5576, 0.5287, 0.8528], ["O", 0.3153, 0.3795, 0.9034], ["O", 0.204, 0.593, 0.796], ["O", 0.3549, 0.1676, 0.9631], ["Al", 0.4168, 0.3723, 0.8731], ["Al", 0.677, 0.4987, 0.9494], ["O", 0.2441, 0.9982, 0.8803], ["Al", 0.1161, 0.6994, 0.9401], ["O", 0.7577, 0.3675, 0.8523], ["Al", 0.8884, 0.9687, 0.7512], ["La", 0.4181, 0.6093, 0.9278], ["O", 0.9132, 0.0758, 0.9136], ["O", 0.6969, 0.8559, 0.9622], ["O", 0.0133, 0.5349, 0.9628], ["La", 0.3103, 0.2502, 0.75], ["La", 0.133, 0.8536, 0.7398], ["O", 0.5232, 0.5066, 0.9631], ["Al", 0.1821, 0.6024, 0.8759], ["Al", 0.8171, 0.0119, 0.65], ["N", 0.5239, 0.203, 0.7699], ["La", 0.5927, 0.3705, 0.8175], ["O", 0.8771, 0.3698, 0.7742], ["Al", 0.5328, 0.8411, 0.8718], ["Al", 0.8449, 0.032, 0.9508], ["O", 0.8997, 0.2029, 0.8222], ["Al", 0.0919, 0.8273, 0.8771], ["La", 0.7308, 0.7514, 0.6871], ["O", 0.316, 0.1595, 0.6398], ["O", 0.8546, 0.1153, 0.7447], ["La", 0.2087, 0.1525, 0.9265], ["O", 0.9931, 0.0051, 0.9629], ["O", 0.7998, 0.0162, 0.6876], ["O", 0.0357, 0.7622, 0.9136], ["O", 0.1351, 0.3186, 0.6403], ["O", 0.3364, 0.6835, 0.6381], ["N", 0.8238, 0.1793, 0.962], ["La", 0.3644, 0.5307, 0.8174], ["O", 0.2516, 0.3143, 0.7067], ["O", 0.5119, 0.7773, 0.785], ["La", 0.0789, 0.4226, 0.7477], ["O", 0.6133, 0.7874, 0.8997], ["O", 0.4908, 0.987, 0.6387], ["O", 0.2909, 0.7957, 0.6899], ["O", 0.9605, 0.3166, 0.6936], ["La", 0.7512, 0.445, 0.7437], ["La", 0.8305, 0.7936, 0.9156], ["N", 0.4955, 0.2602, 0.8856], ["O", 0.8147, 0.5768, 0.8087], ["O", 0.7766, 0.298, 0.9071], ["O", 0.5205, 0.9972, 0.8836], ["O", 0.1953, 0.3319, 0.7836], ["O", 0.1766, 0.8416, 0.9646], ["O", 0.49, 0.9715, 0.9669], ["O", 0.9467, 0.8558, 0.867], ["O", 0.6679, 0.3309, 0.6386], ["O", 0.1724, 0.3291, 0.9612], ["Al", 0.9812, 0.3317, 0.6549], ["O", 0.2873, 0.6611, 0.7404], ["La", 0.7102, 0.0664, 0.7901], ["La", 0.0908, 0.1405, 0.8172], ["La", 0.5654, 0.1314, 0.9338], ["O", 0.0596, 0.4163, 0.8697], ["O", 0.1071, 0.6953, 0.8576], ["O", 0.9886, 0.594, 0.731], ["La", 0.9712, 0.4912, 0.8213], ["Al", 0.6615, 0.4717, 0.6557], ["Al", 0.4138, 0.7858, 0.7148], ["O", 0.8375, 0.1743, 0.6366], ["O", 0.8196, 0.6438, 0.6404], ["O", 0.0678, 0.0324, 0.7417]]}, "structure_after_r2scan": {"lattice_angstrom": [[9.228, 5.328, 0.0], [-9.228, 5.328, 0.0], [0.0, 0.0, 45.454]], "sites_fractional": [["Si", 0.9989, 0.4989, 0.6037], ["Si", 0.1679, 0.8324, 0.6035], ["Si", 0.998, 0.9988, 0.603], ["Si", 0.1588, 0.3275, 0.6033], ["Si", 0.3318, 0.6641, 0.6024], ["Si", 0.3325, 0.1659, 0.6036], ["Si", 0.5021, 0.4979, 0.6053], ["Si", 0.6637, 0.8293, 0.602], ["Si", 0.4972, 0.9962, 0.6034], ["Si", 0.6647, 0.3285, 0.6023], ["Si", 0.8312, 0.6616, 0.6035], ["Si", 0.8312, 0.168, 0.5996], ["C", 0.1658, 0.6659, 0.5891], ["C", 0.3324, 0.9991, 0.5893], ["C", 0.164, 0.1644, 0.5896], ["C", 0.3309, 0.4952, 0.591], ["C", 0.4987, 0.8304, 0.5887], ["C", 0.4988, 0.3316, 0.5892], ["C", 0.6663, 0.6647, 0.5894], ["C", 0.8317, 0.9988, 0.5887], ["C", 0.6628, 0.1622, 0.5888], ["C", 0.8322, 0.4978, 0.5888], ["C", 0.999, 0.8315, 0.5909], ["C", 0.9984, 0.3326, 0.588], ["Si", 0.1663, 0.6666, 0.5477], ["Si", 0.3333, 0.9998, 0.5479], ["Si", 0.1662, 0.1664, 0.5478], ["Si", 0.333, 0.4987, 0.5483], ["Si", 0.4996, 0.8328, 0.5475], ["Si", 0.4996, 0.3333, 0.5479], ["Si", 0.6662, 0.6656, 0.5478], ["Si", 0.8332, 0.9997, 0.5472], ["Si", 0.6652, 0.1657, 0.5472], ["Si", 0.8332, 0.4998, 0.5477], ["Si", 1.0, 0.8328, 0.5481], ["Si", 0.0001, 0.3337, 0.5471], ["C", 0.1667, 0.5, 0.5338], ["C", 0.3333, 0.8333, 0.5338], ["C", 0.1667, 1.0, 0.5338], ["C", 0.3333, 0.3333, 0.5338], ["C", 0.5, 0.6667, 0.5338], ["C", 0.5, 0.1667, 0.5338], ["C", 0.6667, 0.5, 0.5338], ["C", 0.8333, 0.8333, 0.5338], ["C", 0.6667, 1.0, 0.5338], ["C", 0.8333, 0.3333, 0.5338], ["C", 0.0, 0.6667, 0.5338], ["C", 0.0, 0.1667, 0.5338], ["Si", 0.1667, 0.5, 0.4921], ["Si", 0.3333, 0.8333, 0.4921], ["Si", 0.1667, 1.0, 0.4921], ["Si", 0.3333, 0.3333, 0.4921], ["Si", 0.5, 0.6667, 0.4921], ["Si", 0.5, 0.1667, 0.4921], ["Si", 0.6667, 0.5, 0.4921], ["Si", 0.8333, 0.8333, 0.4921], ["Si", 0.6667, 1.0, 0.4921], ["Si", 0.8333, 0.3333, 0.4921], ["Si", 0.0, 0.6667, 0.4921], ["Si", 0.0, 0.1667, 0.4921], ["C", 0.1667, 0.6667, 0.4782], ["C", 0.3333, 0.0, 0.4782], ["C", 0.1667, 0.1667, 0.4782], ["C", 0.3333, 0.5, 0.4782], ["C", 0.5, 0.8333, 0.4782], ["C", 0.5, 0.3333, 0.4782], ["C", 0.6667, 0.6667, 0.4782], ["C", 0.8333, 0.0, 0.4782], ["C", 0.6667, 0.1667, 0.4782], ["C", 0.8333, 0.5, 0.4782], ["C", 0.0, 0.8333, 0.4782], ["C", 0.0, 0.3333, 0.4782], ["Si", 0.1667, 0.6667, 0.4367], ["Si", 0.3333, 0.0, 0.4367], ["Si", 0.1667, 0.1667, 0.4367], ["Si", 0.3333, 0.5, 0.4367], ["Si", 0.5, 0.8333, 0.4367], ["Si", 0.5, 0.3333, 0.4367], ["Si", 0.6667, 0.6667, 0.4367], ["Si", 0.8333, 0.0, 0.4367], ["Si", 0.6667, 0.1667, 0.4367], ["Si", 0.8333, 0.5, 0.4367], ["Si", 0.0, 0.8333, 0.4367], ["Si", 0.0, 0.3333, 0.4367], ["C", 1.0, 0.5, 0.423], ["C", 0.1667, 0.8333, 0.423], ["C", 0.0, 0.0, 0.423], ["C", 0.1667, 0.3333, 0.423], ["C", 0.3333, 0.6667, 0.423], ["C", 0.3333, 0.1667, 0.423], ["C", 0.5, 0.5, 0.423], ["C", 0.6667, 0.8333, 0.423], ["C", 0.5, 1.0, 0.423], ["C", 0.6667, 0.3333, 0.423], ["C", 0.8333, 0.6667, 0.423], ["C", 0.8333, 0.1667, 0.423], ["Si", 1.0, 0.5, 0.3813], ["Si", 0.1667, 0.8333, 0.3813], ["Si", 0.0, 0.0, 0.3813], ["Si", 0.1667, 0.3333, 0.3813], ["Si", 0.3333, 0.6667, 0.3813], ["Si", 0.3333, 0.1667, 0.3813], ["Si", 0.5, 0.5, 0.3813], ["Si", 0.6667, 0.8333, 0.3813], ["Si", 0.5, 1.0, 0.3813], ["Si", 0.6667, 0.3333, 0.3813], ["Si", 0.8333, 0.6667, 0.3813], ["Si", 0.8333, 0.1667, 0.3813], ["C", 0.1667, 0.6667, 0.3675], ["C", 0.3333, 0.0, 0.3675], ["C", 0.1667, 0.1667, 0.3675], ["C", 0.3333, 0.5, 0.3675], ["C", 0.5, 0.8333, 0.3675], ["C", 0.5, 0.3333, 0.3675], ["C", 0.6667, 0.6667, 0.3675], ["C", 0.8333, 0.0, 0.3675], ["C", 0.6667, 0.1667, 0.3675], ["C", 0.8333, 0.5, 0.3675], ["C", 0.0, 0.8333, 0.3675], ["C", 0.0, 0.3333, 0.3675], ["H", 0.1667, 0.6667, 0.3439], ["H", 0.3333, 0.0, 0.3439], ["H", 0.1667, 0.1667, 0.3439], ["H", 0.3333, 0.5, 0.3439], ["H", 0.5, 0.8333, 0.3439], ["H", 0.5, 0.3333, 0.3439], ["H", 0.6667, 0.6667, 0.3439], ["H", 0.8333, 0.0, 0.3439], ["H", 0.6667, 0.1667, 0.3439], ["H", 0.8333, 0.5, 0.3439], ["H", 0.0, 0.8333, 0.3439], ["H", 0.0, 0.3333, 0.3439], ["Si", 0.0032, 0.5086, 0.9999], ["Si", 0.1706, 0.8365, 0.9999], ["Si", 0.0014, 0.0014, 0.0003], ["Si", 0.1681, 0.3335, 0.9979], ["Si", 0.3346, 0.6674, 0.0], ["Si", 0.3385, 0.1668, 0.9995], ["Si", 0.5014, 0.502, 0.9998], ["Si", 0.6703, 0.8373, 0.9991], ["Si", 0.497, 0.9934, 0.0017], ["Si", 0.6669, 0.335, 0.0017], ["Si", 0.8333, 0.6684, 0.0001], ["Si", 0.8308, 0.1741, 0.9998], ["C", 0.1694, 0.6701, 0.0141], ["C", 0.3339, 0.0009, 0.0145], ["C", 0.1694, 0.1677, 0.0126], ["C", 0.3338, 0.4989, 0.0129], ["C", 0.5029, 0.8307, 0.0144], ["C", 0.5006, 0.3358, 0.014], ["C", 0.6676, 0.6695, 0.0133], ["C", 0.8353, 0.0048, 0.0135], ["C", 0.6635, 0.1673, 0.0144], ["C", 0.8347, 0.5025, 0.014], ["C", 0.0007, 0.8344, 0.0131], ["C", 0.0029, 0.3389, 0.0125], ["Si", 0.1672, 0.6672, 0.0554], ["Si", 0.3331, 0.0, 0.0556], ["Si", 0.1673, 0.1669, 0.0548], ["Si", 0.3332, 0.4993, 0.0549], ["Si", 0.5008, 0.8323, 0.0555], ["Si", 0.4995, 0.3335, 0.0555], ["Si", 0.6665, 0.6674, 0.0552], ["Si", 0.8333, 0.0007, 0.0552], ["Si", 0.666, 0.1667, 0.0557], ["Si", 0.8338, 0.5005, 0.0556], ["Si", 0.9999, 0.8333, 0.0551], ["Si", 0.0009, 0.3346, 0.0547], ["C", 0.1667, 0.5, 0.0691], ["C", 0.3333, 0.8333, 0.0691], ["C", 0.1667, 1.0, 0.0691], ["C", 0.3333, 0.3333, 0.0691], ["C", 0.5, 0.6667, 0.0691], ["C", 0.5, 0.1667, 0.0691], ["C", 0.6667, 0.5, 0.0691], ["C", 0.8333, 0.8333, 0.0691], ["C", 0.6667, 1.0, 0.0691], ["C", 0.8333, 0.3333, 0.0691], ["C", 0.0, 0.6667, 0.0691], ["C", 0.0, 0.1667, 0.0691], ["Si", 0.1667, 0.5, 0.1108], ["Si", 0.3333, 0.8333, 0.1108], ["Si", 0.1667, 1.0, 0.1108], ["Si", 0.3333, 0.3333, 0.1108], ["Si", 0.5, 0.6667, 0.1108], ["Si", 0.5, 0.1667, 0.1108], ["Si", 0.6667, 0.5, 0.1108], ["Si", 0.8333, 0.8333, 0.1108], ["Si", 0.6667, 1.0, 0.1108], ["Si", 0.8333, 0.3333, 0.1108], ["Si", 0.0, 0.6667, 0.1108], ["Si", 0.0, 0.1667, 0.1108], ["C", 0.1667, 0.6667, 0.1247], ["C", 0.3333, 0.0, 0.1247], ["C", 0.1667, 0.1667, 0.1247], ["C", 0.3333, 0.5, 0.1247], ["C", 0.5, 0.8333, 0.1247], ["C", 0.5, 0.3333, 0.1247], ["C", 0.6667, 0.6667, 0.1247], ["C", 0.8333, 0.0, 0.1247], ["C", 0.6667, 0.1667, 0.1247], ["C", 0.8333, 0.5, 0.1247], ["C", 0.0, 0.8333, 0.1247], ["C", 0.0, 0.3333, 0.1247], ["Si", 0.1667, 0.6667, 0.1662], ["Si", 0.3333, 0.0, 0.1662], ["Si", 0.1667, 0.1667, 0.1662], ["Si", 0.3333, 0.5, 0.1662], ["Si", 0.5, 0.8333, 0.1662], ["Si", 0.5, 0.3333, 0.1662], ["Si", 0.6667, 0.6667, 0.1662], ["Si", 0.8333, 0.0, 0.1662], ["Si", 0.6667, 0.1667, 0.1662], ["Si", 0.8333, 0.5, 0.1662], ["Si", 0.0, 0.8333, 0.1662], ["Si", 0.0, 0.3333, 0.1662], ["C", 1.0, 0.5, 0.1799], ["C", 0.1667, 0.8333, 0.1799], ["C", 0.0, 0.0, 0.1799], ["C", 0.1667, 0.3333, 0.1799], ["C", 0.3333, 0.6667, 0.1799], ["C", 0.3333, 0.1667, 0.1799], ["C", 0.5, 0.5, 0.1799], ["C", 0.6667, 0.8333, 0.1799], ["C", 0.5, 1.0, 0.1799], ["C", 0.6667, 0.3333, 0.1799], ["C", 0.8333, 0.6667, 0.1799], ["C", 0.8333, 0.1667, 0.1799], ["Si", 1.0, 0.5, 0.2216], ["Si", 0.1667, 0.8333, 0.2216], ["Si", 0.0, 0.0, 0.2216], ["Si", 0.1667, 0.3333, 0.2216], ["Si", 0.3333, 0.6667, 0.2216], ["Si", 0.3333, 0.1667, 0.2216], ["Si", 0.5, 0.5, 0.2216], ["Si", 0.6667, 0.8333, 0.2216], ["Si", 0.5, 1.0, 0.2216], ["Si", 0.6667, 0.3333, 0.2216], ["Si", 0.8333, 0.6667, 0.2216], ["Si", 0.8333, 0.1667, 0.2216], ["C", 0.1667, 0.6667, 0.2355], ["C", 0.3333, 0.0, 0.2355], ["C", 0.1667, 0.1667, 0.2355], ["C", 0.3333, 0.5, 0.2355], ["C", 0.5, 0.8333, 0.2355], ["C", 0.5, 0.3333, 0.2355], ["C", 0.6667, 0.6667, 0.2355], ["C", 0.8333, 0.0, 0.2355], ["C", 0.6667, 0.1667, 0.2355], ["C", 0.8333, 0.5, 0.2355], ["C", 0.0, 0.8333, 0.2355], ["C", 0.0, 0.3333, 0.2355], ["H", 0.1667, 0.6667, 0.259], ["H", 0.3333, 0.0, 0.259], ["H", 0.1667, 0.1667, 0.259], ["H", 0.3333, 0.5, 0.259], ["H", 0.5, 0.8333, 0.259], ["H", 0.5, 0.3333, 0.259], ["H", 0.6667, 0.6667, 0.259], ["H", 0.8333, 0.0, 0.259], ["H", 0.6667, 0.1667, 0.259], ["H", 0.8333, 0.5, 0.259], ["H", 0.0, 0.8333, 0.259], ["H", 0.0, 0.3333, 0.259], ["La", 0.002, 0.633, 0.6785], ["Al", 0.6307, 0.68, 0.7702], ["O", 0.8176, 0.654, 0.9636], ["O", 0.666, 0.3454, 0.9651], ["O", 0.7363, 0.7621, 0.7376], ["O", 0.6799, 0.8454, 0.6382], ["Al", 0.3745, 0.0256, 0.7973], ["O", 0.666, 0.1919, 0.7167], ["O", 0.3534, 0.6773, 0.8659], ["O", 0.2103, 0.0133, 0.7895], ["Al", 0.6789, 0.3734, 0.887], ["O", 0.1803, 0.831, 0.6403], ["N", 0.5195, 0.5025, 0.643], ["Al", 0.8003, 0.1423, 0.7102], ["O", 0.6943, 0.5189, 0.9107], ["La", 0.9966, 0.351, 0.9302], ["O", 0.0077, 0.8385, 0.6975], ["O", 0.6432, 0.9323, 0.8444], ["O", 0.7211, 0.5122, 0.6909], ["Al", 0.4994, 0.074, 0.7354], ["La", 0.3334, 0.477, 0.6717], ["O", 0.3533, 0.8583, 0.7894], ["La", 0.8233, 0.1704, 0.8649], ["La", 0.7034, 0.7329, 0.8373], ["Al", 0.3383, 0.8276, 0.6542], ["N", 0.9998, 0.4902, 0.6408], ["O", 0.4887, 0.6792, 0.6992], ["Al", 0.3322, 0.694, 0.7791], ["O", 0.1672, 0.6123, 0.9145], ["O", 0.4436, 0.0891, 0.8327], ["O", 0.3274, 0.0455, 0.7222], ["O", 0.2357, 0.2359, 0.8458], ["O", 0.9795, 0.0011, 0.6398], ["La", 0.1817, 0.0648, 0.6777], ["N", 0.7758, 0.8665, 0.7901], ["O", 0.5113, 0.9154, 0.7375], ["O", 0.5704, 0.4881, 0.7671], ["O", 0.3308, 0.6605, 0.9646], ["Al", 0.4041, 0.0685, 0.8704], ["O", 0.4969, 0.4775, 0.8479], ["O", 0.292, 0.3639, 0.9021], ["O", 0.1667, 0.5593, 0.7962], ["O", 0.3513, 0.1649, 0.9633], ["Al", 0.3806, 0.3291, 0.8721], ["Al", 0.6702, 0.4946, 0.9489], ["O", 0.2247, 0.9934, 0.8839], ["Al", 0.0974, 0.6928, 0.94], ["O", 0.7442, 0.3596, 0.8514], ["Al", 0.8565, 0.9395, 0.7522], ["La", 0.4007, 0.5916, 0.9258], ["O", 0.9068, 0.0706, 0.9141], ["O", 0.6957, 0.8541, 0.962], ["O", 0.0063, 0.5304, 0.9632], ["La", 0.3124, 0.2384, 0.7508], ["La", 0.1194, 0.8404, 0.7437], ["O", 0.5187, 0.5061, 0.9627], ["Al", 0.1719, 0.6122, 0.8756], ["Al", 0.8226, 0.0092, 0.6504], ["N", 0.5132, 0.1671, 0.7719], ["La", 0.5838, 0.3538, 0.8123], ["O", 0.8496, 0.3778, 0.7793], ["Al", 0.5154, 0.8422, 0.8727], ["Al", 0.8434, 0.0305, 0.9514], ["O", 0.8923, 0.1723, 0.8194], ["Al", 0.0694, 0.8277, 0.878], ["La", 0.7227, 0.742, 0.686], ["O", 0.3214, 0.164, 0.639], ["O", 0.8377, 0.0977, 0.7463], ["La", 0.1986, 0.138, 0.9271], ["O", 0.9906, 0.0031, 0.9634], ["O", 0.8011, 0.0059, 0.6881], ["O", 0.0168, 0.7568, 0.9141], ["O", 0.1315, 0.3165, 0.6401], ["O", 0.3357, 0.6738, 0.6386], ["N", 0.821, 0.1774, 0.9624], ["La", 0.2707, 0.4569, 0.827], ["O", 0.2635, 0.2834, 0.7053], ["O", 0.4762, 0.6668, 0.7903], ["La", 0.0493, 0.4027, 0.7534], ["O", 0.6028, 0.7711, 0.8956], ["O", 0.4858, 0.9793, 0.6392], ["O", 0.2891, 0.7813, 0.6909], ["O", 0.9523, 0.3054, 0.6946], ["La", 0.7297, 0.4262, 0.7391], ["La", 0.8143, 0.7889, 0.9165], ["N", 0.4808, 0.2465, 0.8886], ["O", 0.7796, 0.5911, 0.8144], ["O", 0.7764, 0.2991, 0.9055], ["O", 0.4929, 0.9816, 0.888], ["O", 0.1817, 0.2987, 0.7844], ["O", 0.1705, 0.8361, 0.9642], ["O", 0.4863, 0.9691, 0.9668], ["O", 0.9182, 0.8427, 0.8666], ["O", 0.6659, 0.3254, 0.6379], ["O", 0.1682, 0.328, 0.9614], ["Al", 0.977, 0.327, 0.6558], ["O", 0.2776, 0.6347, 0.7428], ["La", 0.6753, 0.0291, 0.7913], ["La", 0.0545, 0.0743, 0.8104], ["La", 0.5653, 0.1301, 0.9342], ["O", 0.0676, 0.4337, 0.8618], ["O", 0.1011, 0.7087, 0.8579], ["O", 0.9787, 0.5818, 0.7329], ["La", 0.9525, 0.5229, 0.8217], ["Al", 0.6647, 0.4692, 0.6541], ["Al", 0.4019, 0.7597, 0.7169], ["O", 0.8371, 0.1692, 0.6371], ["O", 0.8217, 0.6429, 0.6401], ["O", 0.0415, 0.0085, 0.7494]]}, "definitions": "The barrier for holes is the channel's valence edge less the insulator's, and that for electrons is the insulator's conduction edge less the channel's. By our own rule, the glass's valence edge passes over one filled level for every 20 anions, which in oxides usually puts it 0.2 to 0.7 eV under the highest, and with nitrogen can put it further. Its conduction edge passes over up to as many empty levels that are spread over fewer than ten atoms.", "run_times": ["r²SCAN and HSE06 on the channel's crystal (8 atoms): 8 s on 16 vCPUs (Intel Xeon).", "melt, quench and vibrations of the glass with PET-MAD, 6 runs (107 atoms): 2,384 to 3,358 s each on 4 vCPUs (AMD EPYC).", "r²SCAN relaxation of the glass in the DFT code, 6 runs (107 atoms): 308 to 1,019 s each on 16 vCPUs (AMD EPYC, Intel Xeon).", "levels of the glass in the DFT code, once with HSE06 and twice with dielectric-dependent PBE0, 6 runs (107 atoms): 234 to 487 s each on 16 vCPUs (AMD EPYC, Intel Xeon).", "melt and quench of the insulator on the channel with PET-MAD, 10 runs (277 atoms): 1,356 to 2,266 s each on 16 vCPUs (AMD EPYC).", "r²SCAN relaxation of the stack in the DFT code, 10 runs (373 atoms): 287 to 717 s each on 16 vCPUs (AMD EPYC, Intel Xeon)."]}